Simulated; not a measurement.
{"subject": "Diffusion of one C adatom on bare TaC(100)", "series": ["Adatoms on bare TaC(100), in which the adatom changes", "C adatoms on bare faces of compounds and semiconductors, in which the substrate changes"], "substrate": "The cell has Ta₃₆C₃₆ and one adatom, in 9.45 × 9.45 Å at 90°, and is 22.2 Å high. The slab was cut from the bulk crystal, with 4 atomic layers. The lowest 2 are held at the bulk's places. Its lattice constants are r²SCAN+rVV10's. The clean slab was relaxed in each semilocal method, also from one random shake, which found nothing lower by over 0.02 eV.", "method": {"r²SCAN+rVV10": "Plane-wave PAW in the DFT code, with a cutoff of 450 eV (the middle of a smooth one), 4 × 4 k-points shifted off Γ, Gaussian smearing of 0.15 eV extrapolated to zero, and a dipole correction. Sites and saddles were run without spin, unless a test of each found a lower magnetic state. Each site and saddle is converged to 0.03 eV/Å on DFT's own forces, and each saddle's DFT curvature along its path is negative or nearly zero, unless a doubt says otherwise. Forces had an SCF tolerance of 1e-6 eV an atom, which is looser than the default. Each energy had the default, and the program's search for lower electronic states.", "rev-vdW-DF2": "Converged in the same way in the same cell, with a cutoff of 420 eV. Its points began at r²SCAN+rVV10's, and it had no search of its own for other sites or paths.", "RPBE": "Converged in the same way in the same cell, with a cutoff of 420 eV. Its points began at r²SCAN+rVV10's, and it had no search of its own for other sites or paths.", "search": "The learned potential PET-MAD-S v1.6.0, corrected to this case's 17 r²SCAN+rVV10 points, proposed the structures. From 6 unlike places it found 5 sites and traced 8 paths between sites. Exchange with the surface's atoms isn't covered. Every energy here is DFT's, but which sites a saddle joins, and the stability of each point in other directions, rest on that corrected potential.", "left_out": "The energies have no zero-point or thermal part, and no spin–orbit coupling. The cell is neutral, and the surface has no defects but those named."}, "known_errors": ["Against 87 measured barriers on flat faces, mostly of metals, r²SCAN+rVV10's median error is 26% (0.08 eV), more often too high than too low, which misses our mark of 20%. Between cases that share an adatom or a substrate and differ by over 0.1 eV, it has the right order in 169 of 186 pairs, with a mean error of 47% of the mean difference. The measurements have errors too, and those of different laboratories sometimes differ severalfold. Only 9 of them aren't on metals (Ge(001), Si(001), TiO2(110), graphene), and there the median error is 31% (0.09 eV), or 26% in PBEsol.", "Against 26 measured adsorption energies of metal atoms, nearly all on metals, r²SCAN+rVV10's median error is 26% (0.53 eV; always guessing the measured median gives 15%), and it binds too strongly in 21. That misses our mark of 10%.", "A harder search from other starts, begun on another potential, was made for 19 random cases of this sort (4 slower ones, on the less symmetric faces above all, had not ended, and may do worse). It changed 1 of 18 barriers by over 0.03 eV (+0.12 eV), and 3 more had a value in only one of the searches. Rearranged structures are only met by chance, and it met one over 0.1 eV below the usual search's lowest in 4 of those cases. In one its lowest site was 0.1 eV (3%) lower.", "Thicker or wider slabs of this sort weren't tried with an adatom."], "meanings": "An adsorption energy is from the clean slab and the free atom, and is negative where the atom binds. A barrier for hopping is the highest saddle on the lowest route that was found from the adatom's lowest site to a copy of it, less that site's energy. A structure counts as rearranged, and not as a site, if an atom of the slab has left its place, or if the adatom lies over 2 Å below where it would touch the slab from above (by covalent radii).", "energies_eV": {"barrier for hopping, in the easiest direction": {"r²SCAN+rVV10": 0.854, "rev-vdW-DF2": 0.825, "RPBE": 0.944}, "adsorption energy": {"r²SCAN+rVV10": -6.249, "rev-vdW-DF2": -6.382, "RPBE": -6.089}}, "agreement_between_methods": ["The barrier for hopping spans 0.119 eV among these 3 methods, or 14% of their mean size.", "The adsorption energy spans 0.293 eV among these 3 methods, or 5% of their mean size.", "They agree on the sign of each energy that more than one of them gives."], "rates_per_second": {"about": "At 25, 100, 250 and 400 °C, for crossing one copy of that saddle from the site that its barrier counts from, by transition-state theory with no tunnelling or recrossing. Every method takes r²SCAN+rVV10's prefactors, which treat the adatom alone, on a held slab, as a quantum harmonic oscillator. The prefactors haven't been checked against measurements, and an error of 0.1 eV in a barrier changes a rate 49-fold at 25 °C and 5.6-fold at 400 °C.", "hopping, in the easiest direction": {"prefactor": "2.1e13, 1.7e13, 1.3e13, 1.2e13 (from vibrations of 8.9, 10.0 and 37.7 THz at the site, and 16.9 and 19.9 THz across the saddle)", "r²SCAN+rVV10": "7.6e-2, 4.9e1, 7.9e4, 4.8e6", "rev-vdW-DF2": "2.4e-1, 1.2e2, 1.5e5, 8.0e6", "RPBE": "2.3e-3, 3.0e0, 1.1e4, 1.0e6", "fastest_over_slowest": "1.0e2, 40, 14, 7.8"}}, "routes_in_r²SCAN+rVV10": {"barrier for hopping, in the easiest direction": "Routes of this height span the whole plane. On the corrected potential one of them has 7 moves, of 0.6, 0.2, 1.1, 0.2, 0.6, 0.6 and 0.6 Å, and advances by (-3.1, 0.0) Å. A move of under 0.3 Å is the surface's own rearrangement, such as a dimer's flip."}, "sites_and_saddles_in_r²SCAN+rVV10": {"lowest site": {"nearest_neighbours_A": "1 C at 1.28, 1 Ta at 2.16", "height_over_the_clean_slab's_outermost_atom_A": 1.19, "most_displaced_atom_of_the_slab": "C, by 1.35 Å, with its neighbours 1 C at 1.28, 1 Ta at 2.16 Å", "adatom's_Bader_charge_e": -0.73, "adatom's_Hirshfeld_moment_muB": 0.0, "change_in_the_work_function_eV": 0.45, "atoms_around_the_adatom_A": "C 0.00 0.00 0.00; C 0.90 0.90 0.00; Ta -1.22 -1.22 -1.30; Ta 2.05 -1.14 -1.32; Ta -1.14 2.05 -1.32; C 0.44 -2.71 -1.20; C -2.71 0.45 -1.20; Ta 2.12 2.13 -1.30; Ta 0.45 0.45 -3.58; C -1.14 -1.13 -3.43; C 3.61 0.46 -1.20; C 0.46 3.61 -1.20; C -2.71 -2.71 -1.18; C 2.03 -1.13 -3.42; C -1.13 2.03 -3.42"}, "saddle of the hop": {"energy_over_the_lowest_site_eV": 0.854, "nearest_neighbours_A": "1 C at 1.58, 1 C at 1.75, 2 Ta at 2.09", "height_over_the_clean_slab's_outermost_atom_A": 0.96, "most_displaced_atom_of_the_slab": "C, by 0.20 Å", "adatom's_Bader_charge_e": -0.73, "adatom's_Hirshfeld_moment_muB": 0.0, "change_in_the_work_function_eV": 0.37, "adatom's_rough_share_of_the_motion_along_the_path": 0.61, "atoms_around_the_adatom_A": "C 0.00 0.00 0.00; C 0.00 -1.35 -0.83; C 0.00 1.51 -0.88; Ta 1.77 0.09 -1.11; Ta -1.77 0.09 -1.11; Ta 0.00 -1.46 -3.24; Ta 0.00 1.62 -3.22; C 1.60 0.08 -3.23; C -1.60 0.08 -3.23; Ta -1.57 -3.09 -1.13; Ta 1.57 -3.09 -1.13; C -3.18 -1.51 -0.96; C 3.18 -1.51 -0.96; C 3.18 1.68 -0.96; C -3.18 1.68 -0.96; Ta 1.56 3.24 -1.13; Ta -1.56 3.24 -1.13"}}, "clean_surface": {"work_function_eV": {"r²SCAN+rVV10": 3.59, "rev-vdW-DF2": 3.88, "RPBE": 3.41}, "top_layer's_d_band_centre_from_the_Fermi_level_eV": {"r²SCAN+rVV10": {"Ta": 0.7}}}, "free_atom": {"moment_muB": {"r²SCAN+rVV10": 2.0, "rev-vdW-DF2": 2.0, "RPBE": 2.0}}, "run_times": ["r²SCAN+rVV10 relaxation of a clean slab (72 atoms): 499 s on 16 vCPUs (AMD EPYC).", "search for sites and paths on the learned potential PET-MAD-S v1.6.0 (73 atoms): 139 s on 8 vCPUs (AMD EPYC).", "r²SCAN+rVV10 single points that steer the search in the DFT code, 3 runs (73 atoms): 128 to 481 s each on 16 vCPUs (AMD EPYC 9755, Intel Xeon, Intel Xeon 6975P-C).", "search for sites and paths on the learned potential PET-MAD-S v1.6.0, corrected to the DFT points so far, 3 runs (73 atoms): 207 to 296 s each on 8 vCPUs (AMD EPYC).", "r²SCAN+rVV10 points that settle a minimum, and its search for lower states, in the DFT code (73 atoms): 705 s on 16 vCPUs (Intel Xeon).", "r²SCAN+rVV10 points that settle a saddle, and its search for lower states, in the DFT code (73 atoms): 1,191 s on 16 vCPUs (Intel Xeon 6975P-C).", "r²SCAN+rVV10 single point of a clean slab, with the search for lower states, in the DFT code (72 atoms): 606 s on 16 vCPUs (Intel Xeon).", "r²SCAN+rVV10 states of a free atom in the DFT code (1 atoms): 32 s on 8 vCPUs (AMD EPYC).", "r²SCAN+rVV10 single points for the adatom's vibrations in the DFT code, 2 runs (73 atoms): 383 to 841 s each on 16 vCPUs (AMD EPYC, Intel Xeon).", "rev-vdW-DF2 relaxation of a clean slab, 2 runs (72 atoms): 44 to 298 s each on 16 vCPUs (AMD EPYC).", "rev-vdW-DF2 single point of a clean slab, with the search for lower states, in the DFT code (72 atoms): 289 s on 16 vCPUs (AMD EPYC).", "rev-vdW-DF2 states of a free atom in the DFT code (1 atoms): 68 s on 8 vCPUs (AMD EPYC).", "rev-vdW-DF2 points that settle a minimum, and its search for lower states, in the DFT code (73 atoms): 359 s on 16 vCPUs (AMD EPYC).", "rev-vdW-DF2 points that settle a saddle, and its search for lower states, in the DFT code (73 atoms): 657 s on 16 vCPUs (Intel Xeon 6975P-C).", "RPBE relaxation of a clean slab, 2 runs (72 atoms): 25 to 300 s each on 16 vCPUs (AMD EPYC).", "RPBE single point of a clean slab, with the search for lower states, in the DFT code (72 atoms): 260 s on 16 vCPUs (AMD EPYC).", "RPBE states of a free atom in the DFT code (1 atoms): 84 s on 8 vCPUs (AMD EPYC 9755).", "RPBE points that settle a minimum, and its search for lower states, in the DFT code (73 atoms): 633 s on 16 vCPUs (Intel Xeon).", "RPBE points that settle a saddle, and its search for lower states, in the DFT code (73 atoms): 1,950 s on 16 vCPUs (Intel Xeon)."]}